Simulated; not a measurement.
{"step": "CH3CCHC(CH3)O* → CH3CCHCCH3* + O*", "face": "θ-CuAl₂(001)", "about": "Part of a network of reactions for the thermal atomic layer deposition of CuAl2 on itself. The slab was cut from the crystal at rev-vdW-DF2's lattice (a = 6.044, c = 4.870 Å), and is 7.1 Å thick, with its lowest 55% of atoms held and Al outermost. In rev-vdW-DF2 it had the lowest surface energy of 29 endings of 9 low-index faces that aren't polar, each in its smallest cell, at chemical potentials midway between those of the film's equilibria with its two neighbouring solids. In rev-vdW-DF2's tests of this slab with Cl, CO and an adatom, a finer k-mesh than the energies' moved an energy of adsorption by up to 0.07 eV (5.8%), a wider cell (where the site was the same) by 0.02 eV (1.8%), and more held layers by 0.10 eV (8.0%), where the percentages are of those energies' mean size. The film is taken to be this form of the crystal, though it may grow in another, or be amorphous.", "method": "Plane-wave PAW DFT in our DFT code. rev-vdW-DF2 made the structures and vibrations, from starts that learned potentials proposed, and r²SCAN+rVV10, optB88-vdW and RPBE are single points on those structures. optB88-vdW is close kin to rev-vdW-DF2, so their agreement shows little, and RPBE has no dispersion, so it binds large fragments too weakly. A star marks what is adsorbed. Each fragment is alone in its cell on a clean face, where a film that grows is crowded and rough. Energies are electronic, with no zero-point energy unless they say so. The slab is Al64Cu24, with its lowest 48 atoms held, in a cell of 1.46 nm² by 25 Å, with a dipole correction. Its k-mesh is 3×3 for structures and 3×3 for energies, which are extrapolated from a Gaussian smearing of 0.2 eV. Each energy had a search for lower electronic states. rev-vdW-DF2's also tested for a magnet, and the other methods have spin only where it found one. Wavenumbers are with the slab held still, so by the reduced mass the stretch of a bond to one of its atoms is too low, by up to about half where that atom is much the lighter. Reactants and products are each at their lowest found, and apart, from runs that aren't among those timed here. Atoms count as bonded within 1.22 times the sum of their covalent radii plus 0.1 Å, and hollows of different stacking aren't told apart.", "search": "The learned potential PET-MAD began 18 scans and 40 guesses with the bonds half made, and refined the lowest, which it also tried at 24 other places. Another learned potential climbed from 32 copies of the lowest tops. DFT tried 4 of the lowest paths, and a lower one may exist. Moves between sites and conformers are taken to be faster than the step. One calculator jumped between all these structures, which is the likely cause of any warning on its trajectory's energy.", "known_errors": ["Against 15 barriers of small molecules on Ru, Rh, Ir and NiAl, derived from measurements (three are those of functionals that match molecular beams, one of them RPBE), the mean absolute error was 0.41 eV (46% of the mean size) in rev-vdW-DF2, 0.50 (55%) in r²SCAN+rVV10, 0.35 (39%) in optB88-vdW and 0.16 (18%) in RPBE. On average rev-vdW-DF2 put the 7 from the gas 0.56 eV (77%) too low, the 5 splittings on the surface 0.29 eV (31%) too low and the 3 recombinations 0.28 eV (22%) too high. In rev-vdW-DF2, 29 differences between them of over 0.2 eV (0.87 on average) were 58% off, and 86% had the right sign. So rev-vdW-DF2 missed our pass mark (0.2 eV and 25%, with differences under 50% off and 85% right in sign). RPBE met it. Trends between faces are barely tested. No measured case had a halogen, a precursor or a large ligand, or was on Mo or a silicide.", "A random 162 steps were searched again on PET-MAD alone, about three times as hard and from another seed. In rev-vdW-DF2 its top was over 0.1 eV lower (about 14% of a typical barrier) in 24, and that much higher in 11. Only 10 of the lower ones were converged saddles that lead to the products, and those were at most 0.5 eV lower.", "As a test of the program alone, VASP made r²SCAN+rVV10 single points on the same structures for 1099 steps of smaller fragments without spin. Its barriers differed from our DFT code's by a mean 0.004 eV (0.6% of their mean size), and by at most 0.03."], "outcome": "The top is a saddle that was converged on DFT's forces, with a negative curvature along its mode. DFT relaxations from its two sides gave the structures before and after it. Those could stop at 0.05 eV/Å, so either may be a shelf and no true minimum.", "top_above_the_reactants_eV": {"rev-vdW-DF2": 0.32, "r²SCAN+rVV10": 0.38, "optB88-vdW": 0.19, "RPBE": 0.32, "range": "0.19 eV, 63% of their mean size (0.19 eV without RPBE)"}, "reaction_energy_eV": {"rev-vdW-DF2": -1.26, "r²SCAN+rVV10": -1.27, "optB88-vdW": -1.4, "RPBE": -1.22, "range": "0.18 eV, 14% of their mean size (0.14 eV without RPBE)", "signs": "agree"}, "rates": {"about": "By transition-state theory, at kT/h over the highest in free energy of the top and the two sides, with no tunnelling, diffusion or count of equivalent paths. Where two fragments meet, a constant is per site, and is to be multiplied by both coverages. The adsorbate's atoms vibrate harmonically on a rigid slab, with imaginary modes and those under 50 cm⁻¹ raised to that, which understates the entropy of what is loosely bound.", "°C": [200, 300, 400], "forward": {"rev-vdW-DF2_zero_point_change_to_the_top_eV": -0.06, "rev-vdW-DF2_prefactor_over_the_top_at_300_°C_per_s": "1.2e+13", "log10_rate_constant_per_s": {"rev-vdW-DF2": [10.3, 10.8, 11.2], "r²SCAN+rVV10": [9.7, 10.3, 10.8], "optB88-vdW": [11.7, 12.0, 12.2], "RPBE": [10.3, 10.8, 11.2], "range": [2.0, 1.7, 1.4], "range_without_RPBE": [2.0, 1.7, 1.4]}}, "backward": {"rev-vdW-DF2_zero_point_change_to_the_top_eV": 0.0, "rev-vdW-DF2_prefactor_over_the_top_at_300_°C_per_s": "8.1e+12", "log10_rate_constant_per_s": {"rev-vdW-DF2": [-3.9, -0.9, 1.1], "r²SCAN+rVV10": [-4.6, -1.5, 0.6], "optB88-vdW": [-4.1, -1.1, 1.0], "RPBE": [-3.5, -0.6, 1.4], "range": [1.1, 0.9, 0.8], "range_without_RPBE": [0.7, 0.6, 0.5]}}}, "in_rev-vdW-DF2": {"apart": {"CH3CCHC(CH3)O*": "C to 2 Al; C to 1 Al; O to 1 Al", "CH3CCHCCH3*": "C to 2 Al (×2)", "O*": "O to 3 Al"}, "along_the_path": {"before": {"eV_against_the_top_on_the_structures_mesh": -0.22, "parting_C8–O13_Å": 1.54, "bonded": "C to 1 Al (×2); O to 2 Al"}, "top": {"eV_against_the_top_on_the_structures_mesh": 0.0, "parting_C8–O13_Å": 2.04, "bonded": "C to 1 Al (×2); O to 2 Al"}, "after": {"eV_against_the_top_on_the_structures_mesh": -1.05, "parting_C8–O13_Å": 3.32, "bonded": "C to 1 Al; C to 2 Al; O to 3 Al"}}, "at_the_top": {"bonds_to_the_slab_Å": {"C5–Al(s)": [2.01], "C8–Al(s)": [2.0], "O13–Al(s)": [1.8, 1.84]}, "own_bonds_Å": {"C1–C5": 1.5, "C5–C6": 1.37, "C6–C8": 1.43, "C8–C9": 1.5}, "bader_charge_e": -2.59, "bader_charges_e": {"C1": 0.01, "C5": -0.63, "C6": -0.02, "C8": -0.47, "C9": 0.02, "O13": -1.51}, "work_function_eV": {"clean": 4.06, "with_it": 3.85}, "largest_move_of_a_slab_atom_Å": 0.66, "wavenumbers_cm-1": "206i 61 121 131 158 173 209 225 241 280 352 376 473 513 540 573 838 927 934 985 988 1059 1115 1240 1306 1334 1336 1405 1408 1413 1423 1485 2885 2904 2910 2935 2958 2971 2978", "structure_Å": "C1 0.00 0.00 3.17; H2 0.85 0.58 2.77; H3 0.35 -1.05 3.20; H4 -0.19 0.34 4.20; C5 -1.21 0.13 2.28; C6 -2.37 0.58 2.85; H7 -2.35 0.85 3.92; C8 -3.60 0.85 2.17; C9 -4.72 1.34 3.04; H10 -5.55 1.79 2.47; H11 -4.37 2.06 3.80; H12 -5.15 0.47 3.58; O13 -3.18 2.58 1.18; Al(s) -0.91 -0.37 0.36; Al(s) -4.06 0.23 0.32; Al(s) -4.52 3.42 0.23; Al(s) -1.73 2.73 0.13"}}, "run_times": ["a search for a fragment's poses with the learned potential PET-MAD (101 atoms): 745 s on 16 vCPUs (AMD EPYC).", "a search for a step's saddles with the learned potential PET-MAD (101 atoms): 869 s on 16 vCPUs (AMD EPYC).", "rev-vdW-DF2 search for a saddle and its ends in our DFT code, with the learned potential PET-MAD choosing the steps, 2 runs (101 atoms): 740 to 1,996 s each on 16 vCPUs (AMD EPYC).", "rev-vdW-DF2 relaxation of a slab in our DFT code (88 atoms): 45 s on 16 vCPUs (AMD EPYC).", "rev-vdW-DF2 single point on a slab in our DFT code, with a search for lower electronic states, 3 runs (88 to 101 atoms): 29 to 316 s each on 16 vCPUs (AMD EPYC).", "r²SCAN+rVV10 single point on a slab in our DFT code, with a search for lower electronic states, 2 runs (88 to 101 atoms): 112 to 203 s each on 16 vCPUs (AMD EPYC).", "optB88-vdW single point on a slab in our DFT code, with a search for lower electronic states, 2 runs (88 to 101 atoms): 32 to 68 s each on 16 vCPUs (AMD EPYC).", "RPBE single point on a slab in our DFT code, with a search for lower electronic states, 2 runs (88 to 101 atoms): 34 to 64 s each on 16 vCPUs (AMD EPYC).", "searches for saddles and their ends with a learned potential, and not DFT (101 atoms): 19 s on one shared H100.", "rev-vdW-DF2 force constants of an adsorbate by finite differences in our DFT code, 3 runs (101 atoms): 737 to 945 s each on 16 vCPUs (AMD EPYC)."]}